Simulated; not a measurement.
{"formula": "Na2LiVBr6", "space_group": "R3", "property": "electric field gradients and quadrupole couplings", "method": {"name": "r²SCAN+U+rVV10 (U = 1 eV on V)", "program": "dft", "known_error": "In our tests on 74 crystals, none a known magnet or with a U, 83 quadrupole couplings lay typically 10% from the measured ones, but small ones can be far off, and in four salts with nearly degenerate d orbitals Fe's Mössbauer splittings were mostly 1.6 to 3 times too large."}, "notes": ["The gradients are for atoms at rest. Vzz is the tensor's principal value of largest size. A coupling is the size of eQVzz/h, for the isotope's tabulated quadrupole moment Q (Stone, IAEA, INDC(NDS)-0833, 2021). A site's number counts its element's sites in the structure's order.", "The gradients are those of the magnetic state, whose order, uneven filling of the orbitals or slight distortion can give a site a gradient or an asymmetry that the structure's symmetry forbids. Where it makes a site's atoms differ, the largest is given. An NQR line leaves out the hyperfine field of that order, which would split it.", "The remaining notes are on the crystal's structure and ground state.", "In our tests on five chlorides and bromides, the gap in r²SCAN with a U was up to 1.5 eV too narrow.", "r²SCAN+U+rVV10 can choose the wrong magnetic order, or give one to a crystal that really has none."], "caution": "The crystal's structure or ground state is in some doubt; see the notes after the results.", "values": {"sites": {"Na1": {"Vzz_1e21_V_per_m2": 0.36, "asymmetry": 0.0, "isotope": "23Na", "quadrupole_coupling_size_MHz": 0.903, "highest_NQR_line_MHz": 0.452}, "Na2": {"Vzz_1e21_V_per_m2": 0.37, "asymmetry": 0.0, "isotope": "23Na", "quadrupole_coupling_size_MHz": 0.921, "highest_NQR_line_MHz": 0.461}, "Li": {"Vzz_1e21_V_per_m2": 0.0}, "V": {"Vzz_1e21_V_per_m2": 7.03, "asymmetry": 0.0, "isotope": "51V", "quadrupole_coupling_size_MHz": 8.84, "highest_NQR_line_MHz": 1.89}, "Br1": {"Vzz_1e21_V_per_m2": 20.9, "asymmetry": 0.1, "Vzz_axis": "towards a neighbouring V", "isotope": "79Br", "quadrupole_coupling_size_MHz": 156, "highest_NQR_line_MHz": 78.1}, "Br2": {"Vzz_1e21_V_per_m2": 20.2, "asymmetry": 0.25, "Vzz_axis": "towards a neighbouring V", "isotope": "79Br", "quadrupole_coupling_size_MHz": 151, "highest_NQR_line_MHz": 76.0}}}, "structure": {"cell": {"a": 7.023, "c": 18.125}, "sites": [["Na", "3a", 0, 0, 0], ["Na", "3a", 0, 0, 0.491], ["Li", "3a", 0, 0, 0.2061], ["V", "3a", 0, 0, 0.6954], ["Br", "9b", 0.0118, 0.3925, 0.4406], ["Br", "9b", 0.058, 0.705, 0.278]], "relaxed_in": "r²SCAN+U+rVV10 (U = 1 eV on V)", "starting_structure": "a calculated one from the Alexandria database"}, "ground_state": {"method": "r²SCAN+U+rVV10", "program": "dft", "energy_above_hull_meV_per_atom": 41, "magnetic_order": "ferromagnetic"}, "notes_on_the_results": {"notes": ["By Löwdin's projections, Br1's p orbital along the axis of Vzz holds 1.74 electrons, and the two across it 1.92 each on average; Br2's p orbital along the axis of Vzz holds 1.75 electrons, and the two across it 1.92 each on average. These counts move charge from anions to cations, so they compare only between sites with like neighbours, and to about 0.03 electron. In our tests an imbalance of under 0.2 electron followed the gradient poorly.", "At Li, Vzz is under 0.005 in size, and is counted as zero.", "The remaining notes are on the crystal's structure and ground state.", "Started from a learned potential's guess instead, DFT relaxes the crystal into another form, with space group R3 and 27.30 Å³ per atom, which is 11 meV per atom lower, and which the energy above the hull doesn't count.", "The spins lie 7.0 Å or more apart and hardly couple, so they would be paramagnetic at all but the lowest temperatures.", "The electrons with a U may settle in several states, and this is the lowest that a search found in this cell."]}, "run_times": {"this_property": ["r²SCAN+U+rVV10 single point with electric field gradients (10 atoms, 256 k-points, spin-polarised): 26 s on 16 vCPUs (Intel Xeon).", "r²SCAN+U+rVV10 single point (10 atoms, 256 k-points, spin-polarised): 37 s on 16 vCPUs (Intel Xeon).", "Together these used 17 vCPU-minutes."]}}